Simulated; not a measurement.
{"formula": "Sc2CoIr5B2", "space_group": "P4/mbm", "property": "magnetic ground state among collinear orders", "method": {"name": "r²SCAN", "program": "dft", "known_error": "On metals of V to Ni other than oxides and halides in our tests, it told rightly whether a magnet has a net moment or is an antiferromagnet in 82 of 96, made strong magnets' net moments 14% too large on average, and gave moments to 13 of 22 that have no magnetic order. Its competing phases and elements may have used any of our builds. Put on one zero, their energies agreed within 0.13 meV per atom in nine of ten, but about one magnetic run in fifty ended in another state."}, "notes": ["The moments are spins alone, and a site's is that within a sphere whose radius is about 0.4 of its atom's shortest bond.", "A label such as Ir2 counts that element's sites, in the structure's order.", "The values with spin–orbit coupling rest on a further run, with no atom moved and the spins started along c. All the others leave it out.", "The polarisation is averaged over about 0.1 eV.", "Moments that are too large can reverse the polarisation's sign, as they do in iron.", "r²SCAN puts the magnetic metals Cr, Fe and Co too low in energy beside many of their compounds, so one that has been made can seem unstable, most of all where that element is among its competing phases.", "In our tests r²SCAN made most magnetic metals' net moments too large, a few by over half. A weak moment can be several times too large, and even a large one may not be real."], "caution": "Some of these results are doubtful; see the notes after them.", "structure": {"cell": {"a": 9.39, "c": 2.994}, "sites": [["Sc", "4g", 0.1767, 0.6767, 0], ["Co", "2a", 0, 0, 0], ["Ir", "2c", 0, 0.5, 0.5], ["Ir", "8j", 0.0696, 0.2163, 0.5], ["B", "4g", 0.374, 0.874, 0]], "relaxed_in": "r²SCAN", "starting_structure": "a calculated one from the Materials Project"}, "values": {"magnetic_order": "ferrimagnetic", "kind_of_order_is_decided_in_this_method": true, "net_moment_μB_per_formula_unit": 0.48, "magnetisation_T": 0.043, "site_moments_μB": {"Sc": [0.04, 0.0], "Co": [2.4, -2.13], "Ir2": 0.04}, "spin_polarisation_at_fermi_level_percent": 1, "with_spin_orbit": {"sizes_of_spin_moments_μB": {"Co": 2.31}, "net_spin_moment_μB_per_formula_unit": 0.01}, "without_it_on_the_same_k_points": {"sizes_of_spin_moments_μB": {"Co": {"from": 2.13, "to": 2.41}}, "net_spin_moment_μB_per_formula_unit": 0.46}, "list_of_orders": [{"order": "the ground state's order (spins opposed in all of the Co–Co pairs at 3.00 Å and none at 6.63 Å)", "energy_meV_per_magnetic_atom": -8.7}, {"order": "parallel spins", "energy_meV_per_magnetic_atom": 0}, {"order": "spins opposed in all of the Co–Co pairs at 3.00 Å and half at 6.63 Å", "energy_meV_per_magnetic_atom": 2.2}, {"order": "spins opposed in all of the Co–Co pairs at 3.00 Å and all at 6.63 Å", "energy_meV_per_magnetic_atom": 9.8}]}, "measured": ["Measured: saturation moment per atom 0.12 μB (approximate).", "Measured: saturation moment per atom 0.12 μB (polycrystal, Faraday balance)."], "ground_state": {"method": "r²SCAN", "program": "dft", "energy_above_hull_meV_per_atom": 17}, "notes_on_the_results": {"notes": ["By their coarse meshes of k-points, the list's energies can be several meV off.", "Spins are opposed in all of the Co–Co pairs at 2.99 Å.", "This is the lowest state found from nine collinear starts. The list's distances and energies, per Co, are from rougher runs with fewer k-points, on the structure relaxed from parallel spins. With the two compared states relaxed and with the full k-points, this state lies 8.7 meV per Co below parallel spins. The list leaves out further states, from +10.6 up.", "Spin–orbit coupling takes the ground state's density of states at the Fermi level from 0.26 to 0.40 per eV per atom."]}}